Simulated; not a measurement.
{"formula": "Sr3Ca5Mn8O23", "space_group": "Pm", "property": "magnetic ground state among collinear orders", "method": {"name": "r²SCAN+U (U = 1.7 eV on Mn)", "program": "dft", "known_error": "On oxides and halides with a U in our tests, it told rightly whether a magnet has a net moment or is an antiferromagnet in 158 of 184, missed measured ordered moments by 0.3 μB on average, and gave an order to 10 of 11 that really have none. Its competing phases and elements may have used any of our builds. Put on one zero, their energies agreed within 0.13 meV per atom in nine of ten, but about one magnetic run in fifty ended in another state."}, "notes": ["The moments are spins alone, and a site's is that within a sphere whose radius is about 0.4 of its atom's shortest bond.", "A label such as Mn1 counts that element's sites, in the structure's order.", "The polarisation is averaged over about 0.1 eV.", "Moments that are too large can reverse the polarisation's sign, as they do in iron."], "caution": "Some of these results are doubtful; see the notes after them.", "structure": {"cell": {"a": 7.504, "b": 7.69, "c": 7.488, "beta": 89.88}, "sites": [["Sr", "1a", 0, 0, 0], ["Sr", "1a", -0.0042, 0, 0.5164], ["Sr", "1b", 0.0081, 0.5, 0.0147], ["Ca", "1a", 0.479, 0, 0.99], ["Ca", "1a", 0.479, 0, 0.5006], ["Ca", "1b", 0.0204, 0.5, 0.5254], ["Ca", "1b", 0.4943, 0.5, 0.5388], ["Ca", "1b", 0.5006, 0.5, 0.0127], ["Mn", "2c", 0.2541, 0.249, 0.2619], ["Mn", "2c", 0.252, 0.2515, 0.7613], ["Mn", "2c", 0.7408, 0.2655, 0.267], ["Mn", "2c", 0.7461, 0.2491, 0.7603], ["O", "1a", 0.2215, 0, 0.2781], ["O", "1a", 0.2689, 0, 0.7465], ["O", "1a", 0.7289, 0, 0.7918], ["O", "1b", 0.2389, 0.5, 0.769], ["O", "1b", 0.286, 0.5, 0.2449], ["O", "1b", 0.6931, 0.5, 0.289], ["O", "1b", 0.7621, 0.5, 0.7238], ["O", "2c", 0.2279, 0.2357, 0.0119], ["O", "2c", 0.2856, 0.267, 0.5111], ["O", "2c", 0.5003, 0.2735, 0.7949], ["O", "2c", 0.5037, 0.1977, 0.2315], ["O", "2c", 0.7146, 0.2062, 0.5089], ["O", "2c", 0.775, 0.264, 0.0167], ["O", "2c", 0.9949, 0.2737, 0.2957], ["O", "2c", 0.9998, 0.2416, 0.7354]], "relaxed_in": "r²SCAN+U (U = 1.7 eV on Mn)", "starting_structure": "a calculated one from the Materials Project"}, "values": {"magnetic_order": "ferrimagnetic", "kind_of_order_is_decided_in_this_method": false, "net_moment_μB_per_formula_unit": 13.25, "magnetisation_T": 0.36, "site_moments_μB": {"Mn1": 2.77, "Mn2": -2.71, "Mn3": 2.93, "Mn4": 2.74, "O11": -0.05}, "spin_polarisation_at_fermi_level_percent": 56, "list_of_orders": [{"order": "parallel spins", "energy_meV_per_magnetic_atom": 0}, {"order": "the ground state's order (spins opposed in none of the Mn3–Mn3 pairs at 3.58 Å, none of the Mn3–Mn4 pairs at 3.72 Å, all of the Mn2–Mn4 pairs at 3.73 Å, all of the Mn1–Mn2 pairs at 3.77 Å and all of the Mn2–Mn4 pairs at 3.83 Å)", "energy_meV_per_magnetic_atom": 1.4}, {"order": "spins opposed in none of the Mn3–Mn3 pairs at 3.58 Å, none of the Mn3–Mn4 pairs at 3.72 Å, half of the Mn2–Mn4 pairs at 3.73 Å, half of the Mn1–Mn2 pairs at 3.77 Å and half of the Mn2–Mn4 pairs at 3.83 Å", "energy_meV_per_magnetic_atom": 2.8}, {"order": "spins opposed in all of the Mn3–Mn3 pairs at 3.58 Å, all of the Mn3–Mn4 pairs at 3.72 Å, all of the Mn2–Mn4 pairs at 3.73 Å, all of the Mn1–Mn2 pairs at 3.77 Å and all of the Mn2–Mn4 pairs at 3.83 Å", "energy_meV_per_magnetic_atom": 93}]}, "ground_state": {"method": "r²SCAN+U", "program": "dft", "energy_above_hull_meV_per_atom": 50}, "notes_on_the_results": {"notes": ["By their coarse meshes of k-points, the list's energies can be several meV off.", "The magnetic order is undecided, since the lowest states are too close to rank with confidence. One of them has a net moment of 20.0 μB per formula unit, and the values are for another. Spins are parallel out to 3.65 Å, and opposed in all of the Mn2–Mn4 pairs at 3.71 Å and in all of the Mn1–Mn2 pairs at 3.74 Å. The pairs that O bridges at over 140° are Mn–O–Mn at 3.61 to 3.87 Å (148 to 173°), all parallel; Mn–O–Mn at 3.70 Å (153 to 161°) and 3.80 Å (165 to 168°), half opposed; and Mn–O–Mn at 3.74 Å (163 to 167°), all opposed.", "This is the lowest state found from 49 collinear starts. The list's distances and energies, per Mn, are from rougher runs with fewer k-points, on the structure relaxed from parallel spins. With the two compared states relaxed and with the full k-points, this state lies 4.9 meV per Mn below parallel spins. The list leaves out further states, from +4.1 up.", "The electrons with a U may settle in several states, and this is the lowest that a search found in this cell.", "The crystal comes out as a metal with its U, which suits insulators: a U favours moments, and an order of charges or orbitals that would open a gap can be missed."]}}